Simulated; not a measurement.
{"formula": "Tm2(C2O4)3·6H2O", "space_group": "P-1", "property": "surface energy and band edges", "of": {"face": "(-1 2 1)", "termination": "TmC2O6H5, with CO3H at 0.35 Å beneath it as cut"}, "method": {"name": "r²SCAN+rVV10 on a slab, with HSE06 for the band edges that are marked so", "program": "our DFT code", "known_error": "In our tests on ten faces, ionisation energies were on average 0.4 eV off in HSE06 and 0.8 in r²SCAN, and up to 1.1 and 1.7 too low (MgO), and seven faces' affinities 0.3 and 0.4 eV off on average, and up to 0.9 and 1.2; the surface energy is untested."}, "notes": ["The band edges given are the crystal's own.", "Broken C–C bonds may be left dangling, and a face that rebonds can have a far lower energy and other band edges.", "The surface stress is rough: in our test on one face of a metal, it went from 0.8 to 1.9 N/m with the mesh and the thickness.", "Layers, chains or molecules can stay where the learned potential left them, with forces under the limit, so the outer atoms' moves are unsure.", "The cut breaks 4.4 Tm–O (2.26 to 2.32 Å) and 0.7 C–C (1.54 Å) bonds per nm², besides 3.0 H···O (1.88 to 2.07 Å) hydrogen bonds, for the two new faces together.", "The band edges leave out the 4f levels of Tm, which may really lie in the gap and set the ionisation energy or the affinity.", "The slab is bare and stoichiometric. A learned potential (PET-OMat) chose its cut and starting positions, from which r²SCAN+rVV10 relaxed it, with its middle held. A reconstruction may have been missed.", "The remaining notes are on the crystal's structure and ground state.", "Tm is calculated as trivalent, with its 4f electrons held in the core, so their moment and levels are left out. Its PAW file is pslibrary's, regenerated with an added f projector that was set by agreement with VASP.", "Tm's empty 4f level may really lie below the conduction band, and narrow the gap.", "The gap in r²SCAN+rVV10 is usually too narrow, unless a real 4f level lies inside it."], "caution": "Some of these results are doubtful; see the notes after them.", "structure": {"cell": {"a": 6.208, "b": 6.508, "c": 9.219, "alpha": 76.99, "beta": 81.65, "gamma": 80.36}, "sites": [["Tm", "2i", 0.1961, 0.2051, 0.1967], ["H", "2i", 0.1395, 0.5468, 0.6358], ["H", "2i", 0.1483, 0.4393, 0.806], ["H", "2i", 0.2975, 0.5883, 0.3735], ["H", "2i", 0.422, 0.6952, 0.4616], ["H", "2i", 0.3379, -0.0058, 0.7323], ["H", "2i", 0.4351, 0.1207, 0.8309], ["C", "2i", 0.0842, 0.8991, 0.0193], ["C", "2i", 0.0901, 0.036, 0.5338], ["C", "2i", 0.4785, 0.4656, 0.9293], ["O", "2i", 0.0484, 0.5134, 0.7327], ["O", "2i", 0.0707, 0.744, 0.9631], ["O", "2i", 0.0948, 0.9705, 0.6726], ["O", "2i", 0.2179, 0.1502, 0.4476], ["O", "2i", 0.2216, 0.9082, 0.1031], ["O", "2i", 0.2842, 0.6432, 0.4645], ["O", "2i", 0.3511, 0.3271, 0.95], ["O", "2i", 0.4294, 0.4484, 0.1937], ["O", "2i", 0.4726, 0.0123, 0.7702]], "relaxed_in": "r²SCAN+rVV10", "starting_structure": "a measured one from the Crystallography Open Database", "slab": {"atoms": 228, "thickness_A": 15.8, "surface_cell": {"a": 11.65, "b": 11.84, "gamma": 100.9}}}, "values": {"surface_energy_J_per_m2": 0.63, "ionisation_energy_eV": 7.45, "electron_affinity_eV": 3.58, "ionisation_energy_hse06_eV": 8.31, "electron_affinity_hse06_eV": 3.09, "work_function_eV": 3.71, "gap_at_face_eV": 0.0, "tensile_surface_stress_averaged_over_directions_N_per_m": -0.1, "outer_atoms_move_out_from_slab_middle_A": {"H": {"least": -0.37, "greatest": 0.08}, "O": {"least": -0.36, "greatest": 0.35}, "Tm": -1.42, "C": {"least": -0.37, "greatest": -0.02}}}, "ground_state": {"method": "r²SCAN+rVV10", "program": "our DFT code", "energy_above_hull_meV_per_atom": 21, "magnetic_order_without_4f_moments": "none"}, "notes_on_the_results": {"notes": ["Relaxing moves Tm atoms by up to 1.9 Å, so the values are of a face that has rearranged, and may no longer end as it was cut.", "The surface energy isn't converged with thickness: a thinner slab gives 0.56 J/m².", "The face has states of its own at the Fermi level. Moments or a larger reconstruction could open a gap and lower the energy.", "HSE06 was run on a mesh that is coarse for a slab with no gap, so its band edges are less sure.", "The surface stress isn't converged with thickness: a thinner slab gives 0.1 N/m.", "The remaining notes are on the crystal's structure and ground state.", "Its volume ends 7% smaller than in the measured structure from which it began. The calculation leaves out thermal and zero-point expansion."]}, "run_times": {"this_property": ["The learned potential PET-OMat, first guess at the structure, which DFT may not use (38 atoms): 13 s on 4 vCPUs (Intel Xeon).", "The learned potential PET-OMat, screening and relaxations of candidate slabs, 5 runs: from 10 s (at most 128 atoms) to 23 min (at most 128 atoms, 13 faces) on 16 vCPUs, summing to 49 min.", "Our DFT code, r²SCAN+rVV10 relaxation in a fixed cell, 9 runs (cell with vacuum): from 45 s (114 atoms, 4 k-points, 7 steps) to 7.3 min (228 atoms, 16 k-points, 8 steps) on 16 vCPUs, summing to 25 min.", "Our DFT code, r²SCAN+rVV10 single point, 15 runs: from 9 s (38 atoms, 54 k-points) to 5.4 min (228 atoms, 25 k-points, cell with vacuum) on 16 vCPUs (AMD EPYC), summing to 14 min.", "Our DFT code, r²SCAN+rVV10 single point with band energies, 6 runs: from 5 s (38 atoms, 18 k-points, bands at 1 k-point) to 7.7 min (228 atoms, 25 k-points, bands at 14 k-points, cell with vacuum) on 16 vCPUs (AMD EPYC), summing to 12 min.", "Our DFT code, HSE06 single point with band energies (38 atoms, 18 k-points, bands at 3 k-points): 2.0 min on 16 vCPUs (AMD EPYC).", "Our DFT code, HSE06 single point, 3 runs (4 k-points, cell with vacuum): from 24 min (114 atoms) to 63 min (152 atoms) on 32 vCPUs, summing to 1.9 h.", "Together these used 87 vCPU-hours.", "These runs were for 4 cuts of its faces together."]}}